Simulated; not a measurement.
{"formula": "Y4BiSb2As", "space_group": "P2/m", "property": "optical response and colour of a metal", "method": {"name": "r²SCAN+rVV10", "program": "dft", "known_error": "In our tests on 21 metals, its reflectance near 633 nm missed the measured one by 4 percentage points in the median, but by 19 to 28 in copper, TiN and AuAl₂, and in an earlier test by 38 in VN."}, "notes": ["The spectrum is that of independent particles, without local fields or spin–orbit coupling. The free electrons' damping isn't calculated, but taken as 0.1 eV. The transitions between bands are smeared by 0.1 eV, and their lifetimes, which would smooth peaks and dips, are left out.", "A reflectance is a flat surface's at normal incidence, and the colour is that of its mirror reflection in daylight. They and ε are means over polarisations. The film is free-standing and has that mean ε, and the sunlight is AM1.5G. The sphere is far smaller than the wavelength, and a value for a range is a mean over photon energy. The dip is the lowest clear local minimum from 390 to 750 nm, and its place is only rough.", "The lowest plasmon is taken as the first energy at which ε₁ rises through zero with an ε₂ under 2, or under 5 if that zero is sharp. The strongest peak of energy loss can lie far higher. Over 8 eV ε₁ often grazes zero, so the plasmon can be many eV wide, and another zero could have counted. Its energy hasn't been tested against measurement."], "structure": {"cell": {"a": 7.487, "b": 4.32, "c": 7.507, "beta": 109.39}, "sites": [["Y", "2m", 0.2405, 0, 0.7373], ["Y", "2n", 0.2471, 0.5, 0.2593], ["Bi", "1a", 0, 0, 0], ["Sb", "1e", 0.5, 0.5, 0], ["Sb", "1g", 0.5, 0, 0.5], ["As", "1f", 0, 0.5, 0.5]], "relaxed_in": "r²SCAN+rVV10", "starting_structure": "a calculated one from the Alexandria database"}, "values": {"unscreened_plasma_energy_of_free_electrons_eV": 1.96, "least_unscreened_plasma_energy_over_polarisations_eV": 1.85, "polarisation_of_plasmon_and_onset": "in the direction in which the crystal conducts best", "lowest_plasmon_eV": 15.31, "interband_onset_eV": null, "reflectance_percent": {"450 nm": 36, "550 nm": 38, "633 nm": 39, "650 nm": 39}, "permittivity_at_633_nm": {"ε1": 8.4, "ε2": 11}, "dip_in_reflectance": {"wavelength_nm": 480, "reflectance_percent": 36}, "interband_ε2": {"0.5 eV": 4.9, "0.75 eV": 1.4, "1 eV": 7.9, "1.25 eV": 15, "1.5 eV": 13, "2 eV": 11, "3 eV": 12, "5 eV": 11}, "colour_CIELAB": {"L*": 68, "a*": 1, "b*": 1, "C*": 2}, "sunlight_absorbed_by_an_opaque_piece_percent": 61, "daylight_through_a_10_nm_film_percent": 37, "width_of_hyperbolic_range_eV": 0.0, "absorption_of_a_small_sphere_in_water_um2_per_um3": {"400 to 700 nm": 12, "700 to 1350 nm": 4.6}, "mean_interband_ε2_from_800_to_2500_nm": 8.5}, "ground_state": {"method": "r²SCAN+rVV10", "program": "dft", "energy_above_hull_meV_per_atom": 33, "magnetic_order": "none"}, "notes_on_the_results": {"notes": ["The free electrons' plasma energy is 1.96 eV (2.1 at 35° from a, 1.9 along b and 1.9 at 54° from c). The plasmon is given for light polarised in the direction in which the crystal conducts best. That polarisation's ε₁ first rises through zero at 0.56 eV, but with an ε₂ of 4.8 that is too damped to count as a plasmon. With such a loss a zero counts only if its width is under a fifth of its energy, and this one's width is 0.14 eV, which depends on the assumed damping. The lowest zero that is sharp, or has little loss, is the plasmon at 15.31 eV.", "Up to 8 eV, the mean ε₂ of the transitions between bands has local peaks of 15 at 1.3 eV and 13 at 3.2 eV. For light polarised in the direction in which the crystal conducts best, the ε₂ of the transitions between bands is already over 1 at 0.3 eV, the lowest energy that is looked at, so no onset is given. A clear window, in which it stays under 1 just above the plasmon, is looked for only where the plasmon lies under 5 eV.", "Between 0.5 and 5 eV, a small sphere of it in water absorbs with its most prominent peak at 0.54 eV, where its cross-section for each volume is 9.0 μm² per μm³ and ε is −1.3 + 4.9i for the polarisation that absorbs most. By 5 eV that cross-section has risen further, to 45. The sphere's plasmon needs ε₁ near −3.5 and a small ε₂."]}, "run_times": {"this_property": ["r²SCAN+rVV10 single point with independent-particle optics (8 atoms, 250 k-points, 137 bands, k·p interpolation between the k-points): 39 s on 16 vCPUs (AMD EPYC)."]}}